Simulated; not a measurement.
{"series": "Oxygen vacancies in whole cells of amorphous In–Ga–Zn oxides with In:Ga = 5:1", "what_changes": "Zn's share of the cations, and the rate of cooling where the members' names differ in it", "about": "These values are gathered from the members' own records, and the series may have further members that aren't given here. A pair of members is compared in the methods that have both. The methods disagree on it if two put it in opposite orders, each by more than any stated margin, and it's otherwise too close to tell if one is within that margin. Signs are counted likewise. A percentage is null where the mean size is within the margin. Agreement between methods doesn't show that they're right.", "quantities": [{"quantity": "the mean over cells of the level (+2/0) between a cell's lowest forms, from the conduction edge, in eV", "methods_and_checks": ["Plane-wave PAW DFT, in periodic amorphous cells of about 72 metal atoms that a learned potential quenched and r²SCAN relaxed. r²SCAN found the structures, and the hybrids are single points there. DD-PBE0 has 1/ε∞ of exact exchange, and HISS is a double range-separated hybrid. \"HSE06, relaxed\" is no single point, but has each structure converged again in HSE06. The hybrids ran only at each cell's weightiest sites and saddles, of which there are mostly 10 to 25. The ionised vacancy's lowest site is the lowest of a search with a short anneal, net of any lasting gain that was found in the glass, and without changes that span the cell, which can lie lower. A neutral form counts only if it keeps its electrons, though one that gives them to the conduction band may lie lower. The methods share their cells, so they can agree on a difference that is only the cells' scatter, and the margin is only about one standard error of a difference. A formation energy has the Fermi level at the same method's conduction edge, with the atoms at rest, counts O from ½O₂ and H from ½H₂, and has Kumagai and Oba's correction for a charge's images, as the mean over the cell's converged structures at that charge. The level is the Fermi level at which the lowest forms that were found at the two charges tie, wherever they lie in the cell. It's counted from that edge, so one in the gap is negative. We found no measured thermodynamic level or formation energy of this defect in an amorphous film, so those and their trends with composition are unchecked. In crystalline ZnO, each method makes the vacancy deep, with no stable +1 charge, as is observed. Its filled level's depth there was 32% (1.0 eV) less than its absorption peak's energy in HSE06, which misses our bar of 0.8 eV, and 9 to 11% less in DD-PBE0 and HISS. With no bar set, 53 neutral vacancies' filled levels in amorphous InGaZnO₄ were compared with the mean optical depths of states in two sorts of transistor, which were put down to vacancies only by comparison with DFT. On average HSE06's were 17 and 31% too shallow, DD-PBE0's 36 and 13% too deep, and HISS's within 15%. HSE06's gap of amorphous InGaZnO₄ is 21% under measured ones, and DD-PBE0's and HISS's are 8 to 9% over."], "members": [{"member": "In:Ga:Zn = 5:1:3, cooled at 10 K/ps", "note": "6 cells have it, and the standard error is about 0.05. In 1 of those cells it rests on a trap that is shallow in r²SCAN, and half or more of such forms ionised in a larger cell.", "r²SCAN": 0.68, "HSE06": 0.51, "DD-PBE0": 0.19, "HISS": 0.2, "HSE06, relaxed": 0.48}, {"member": "In:Ga:Zn = 5:1:6, cooled at 10 K/ps", "note": "7 cells have it, and the standard error is about 0.05. In 2 of those cells it rests on a trap that is shallow in r²SCAN, and half or more of such forms ionised in a larger cell.", "r²SCAN": 0.55, "HSE06": 0.4, "DD-PBE0": 0.07, "HISS": 0.12, "HSE06, relaxed": 0.37}], "agreement": {"margin": 0.07, "all methods": {"on_each_member's_sign": {"agree": 1, "disagree": 0, "too_close_to_tell": 1}, "on_each_pair's_order": {"agree": 1, "disagree": 0}}, "HSE06 against r²SCAN": {"on_each_member's_sign": {"agree": 2, "disagree": 0}, "on_each_pair's_order": {"agree": 1, "disagree": 0}, "mean_difference": -0.16, "mean_absolute_difference_as_percent_of_the_mean_size": 26.0, "mean_absolute_difference_in_changes_between_members_as_percent_of_their_mean_size": 15.4}, "DD-PBE0 against r²SCAN": {"on_each_member's_sign": {"agree": 1, "disagree": 0, "too_close_to_tell": 1}, "on_each_pair's_order": {"agree": 1, "disagree": 0}, "mean_difference": -0.485, "mean_absolute_difference_as_percent_of_the_mean_size": 78.9, "mean_absolute_difference_in_changes_between_members_as_percent_of_their_mean_size": 7.7}, "HISS against r²SCAN": {"on_each_member's_sign": {"agree": 2, "disagree": 0}, "on_each_pair's_order": {"agree": 1, "disagree": 0}, "mean_difference": -0.455, "mean_absolute_difference_as_percent_of_the_mean_size": 74.0, "mean_absolute_difference_in_changes_between_members_as_percent_of_their_mean_size": 38.5}, "HSE06, relaxed against r²SCAN": {"on_each_member's_sign": {"agree": 2, "disagree": 0}, "on_each_pair's_order": {"agree": 1, "disagree": 0}, "mean_difference": -0.19, "mean_absolute_difference_as_percent_of_the_mean_size": 30.9, "mean_absolute_difference_in_changes_between_members_as_percent_of_their_mean_size": 15.4}}}, {"quantity": "the mean over cells of a cell's lowest formation energy at charge +2, with the Fermi level at the conduction edge, in eV", "methods_and_checks": ["Plane-wave PAW DFT, in periodic amorphous cells of about 72 metal atoms that a learned potential quenched and r²SCAN relaxed. r²SCAN found the structures, and the hybrids are single points there. DD-PBE0 has 1/ε∞ of exact exchange, and HISS is a double range-separated hybrid. \"HSE06, relaxed\" is no single point, but has each structure converged again in HSE06. The hybrids ran only at each cell's weightiest sites and saddles, of which there are mostly 10 to 25. The ionised vacancy's lowest site is the lowest of a search with a short anneal, net of any lasting gain that was found in the glass, and without changes that span the cell, which can lie lower. A neutral form counts only if it keeps its electrons, though one that gives them to the conduction band may lie lower. The methods share their cells, so they can agree on a difference that is only the cells' scatter, and the margin is only about one standard error of a difference. A formation energy has the Fermi level at the same method's conduction edge, with the atoms at rest, counts O from ½O₂ and H from ½H₂, and has Kumagai and Oba's correction for a charge's images, as the mean over the cell's converged structures at that charge. The level is the Fermi level at which the lowest forms that were found at the two charges tie, wherever they lie in the cell. It's counted from that edge, so one in the gap is negative. We found no measured thermodynamic level or formation energy of this defect in an amorphous film, so those and their trends with composition are unchecked. In crystalline ZnO, each method makes the vacancy deep, with no stable +1 charge, as is observed. Its filled level's depth there was 32% (1.0 eV) less than its absorption peak's energy in HSE06, which misses our bar of 0.8 eV, and 9 to 11% less in DD-PBE0 and HISS. With no bar set, 53 neutral vacancies' filled levels in amorphous InGaZnO₄ were compared with the mean optical depths of states in two sorts of transistor, which were put down to vacancies only by comparison with DFT. On average HSE06's were 17 and 31% too shallow, DD-PBE0's 36 and 13% too deep, and HISS's within 15%. HSE06's gap of amorphous InGaZnO₄ is 21% under measured ones, and DD-PBE0's and HISS's are 8 to 9% over."], "members": [{"member": "In:Ga:Zn = 5:1:3, cooled at 10 K/ps", "note": "6 cells have it, and the standard error is about 0.07.", "r²SCAN": 1.33, "HSE06": 1.38, "DD-PBE0": 2.04, "HISS": 2.29, "HSE06, relaxed": 1.45}, {"member": "In:Ga:Zn = 5:1:6, cooled at 10 K/ps", "note": "7 cells have it, and the standard error is about 0.14.", "r²SCAN": 1.56, "HSE06": 1.66, "DD-PBE0": 2.34, "HISS": 2.63, "HSE06, relaxed": 1.73}], "agreement": {"margin": 0.19, "all methods": {"on_each_member's_sign": {"agree": 2, "disagree": 0}, "on_each_pair's_order": {"agree": 1, "disagree": 0}}, "HSE06 against r²SCAN": {"on_each_member's_sign": {"agree": 2, "disagree": 0}, "on_each_pair's_order": {"agree": 1, "disagree": 0}, "mean_difference": 0.075, "mean_absolute_difference_as_percent_of_the_mean_size": 5.2, "mean_absolute_difference_in_changes_between_members_as_percent_of_their_mean_size": 21.7}, "DD-PBE0 against r²SCAN": {"on_each_member's_sign": {"agree": 2, "disagree": 0}, "on_each_pair's_order": {"agree": 1, "disagree": 0}, "mean_difference": 0.745, "mean_absolute_difference_as_percent_of_the_mean_size": 51.6, "mean_absolute_difference_in_changes_between_members_as_percent_of_their_mean_size": 30.4}, "HISS against r²SCAN": {"on_each_member's_sign": {"agree": 2, "disagree": 0}, "on_each_pair's_order": {"agree": 1, "disagree": 0}, "mean_difference": 1.01, "mean_absolute_difference_as_percent_of_the_mean_size": 70.2, "mean_absolute_difference_in_changes_between_members_as_percent_of_their_mean_size": 47.8}, "HSE06, relaxed against r²SCAN": {"on_each_member's_sign": {"agree": 2, "disagree": 0}, "on_each_pair's_order": {"agree": 1, "disagree": 0}, "mean_difference": 0.145, "mean_absolute_difference_as_percent_of_the_mean_size": 10.0, "mean_absolute_difference_in_changes_between_members_as_percent_of_their_mean_size": 21.7}}}, {"quantity": "the mean over cells of a cell's lowest formation energy at charge 0, with the Fermi level at the conduction edge, in eV", "methods_and_checks": ["Plane-wave PAW DFT, in periodic amorphous cells of about 72 metal atoms that a learned potential quenched and r²SCAN relaxed. r²SCAN found the structures, and the hybrids are single points there. DD-PBE0 has 1/ε∞ of exact exchange, and HISS is a double range-separated hybrid. \"HSE06, relaxed\" is no single point, but has each structure converged again in HSE06. The hybrids ran only at each cell's weightiest sites and saddles, of which there are mostly 10 to 25. The ionised vacancy's lowest site is the lowest of a search with a short anneal, net of any lasting gain that was found in the glass, and without changes that span the cell, which can lie lower. A neutral form counts only if it keeps its electrons, though one that gives them to the conduction band may lie lower. The methods share their cells, so they can agree on a difference that is only the cells' scatter, and the margin is only about one standard error of a difference. A formation energy has the Fermi level at the same method's conduction edge, with the atoms at rest, counts O from ½O₂ and H from ½H₂, and has Kumagai and Oba's correction for a charge's images, as the mean over the cell's converged structures at that charge. The level is the Fermi level at which the lowest forms that were found at the two charges tie, wherever they lie in the cell. It's counted from that edge, so one in the gap is negative. We found no measured thermodynamic level or formation energy of this defect in an amorphous film, so those and their trends with composition are unchecked. In crystalline ZnO, each method makes the vacancy deep, with no stable +1 charge, as is observed. Its filled level's depth there was 32% (1.0 eV) less than its absorption peak's energy in HSE06, which misses our bar of 0.8 eV, and 9 to 11% less in DD-PBE0 and HISS. With no bar set, 53 neutral vacancies' filled levels in amorphous InGaZnO₄ were compared with the mean optical depths of states in two sorts of transistor, which were put down to vacancies only by comparison with DFT. On average HSE06's were 17 and 31% too shallow, DD-PBE0's 36 and 13% too deep, and HISS's within 15%. HSE06's gap of amorphous InGaZnO₄ is 21% under measured ones, and DD-PBE0's and HISS's are 8 to 9% over."], "members": [{"member": "In:Ga:Zn = 5:1:3, cooled at 10 K/ps", "note": "6 cells have it, and the standard error is about 0.08.", "r²SCAN": 2.69, "HSE06": 2.41, "DD-PBE0": 2.43, "HISS": 2.69, "HSE06, relaxed": 2.41}, {"member": "In:Ga:Zn = 5:1:6, cooled at 10 K/ps", "note": "7 cells have it, and the standard error is about 0.08.", "r²SCAN": 2.67, "HSE06": 2.46, "DD-PBE0": 2.49, "HISS": 2.86, "HSE06, relaxed": 2.46}], "agreement": {"margin": 0.11, "all methods": {"on_each_member's_sign": {"agree": 2, "disagree": 0}, "on_each_pair's_order": {"agree": 0, "disagree": 0, "too_close_to_tell": 1}}, "HSE06 against r²SCAN": {"on_each_member's_sign": {"agree": 2, "disagree": 0}, "on_each_pair's_order": {"agree": 0, "disagree": 0, "too_close_to_tell": 1}, "mean_difference": -0.245, "mean_absolute_difference_as_percent_of_the_mean_size": 9.1, "mean_absolute_difference_in_changes_between_members_as_percent_of_their_mean_size": null}, "DD-PBE0 against r²SCAN": {"on_each_member's_sign": {"agree": 2, "disagree": 0}, "on_each_pair's_order": {"agree": 0, "disagree": 0, "too_close_to_tell": 1}, "mean_difference": -0.22, "mean_absolute_difference_as_percent_of_the_mean_size": 8.2, "mean_absolute_difference_in_changes_between_members_as_percent_of_their_mean_size": null}, "HISS against r²SCAN": {"on_each_member's_sign": {"agree": 2, "disagree": 0}, "on_each_pair's_order": {"agree": 0, "disagree": 0, "too_close_to_tell": 1}, "mean_difference": 0.095, "mean_absolute_difference_as_percent_of_the_mean_size": 3.5, "mean_absolute_difference_in_changes_between_members_as_percent_of_their_mean_size": null}, "HSE06, relaxed against r²SCAN": {"on_each_member's_sign": {"agree": 2, "disagree": 0}, "on_each_pair's_order": {"agree": 0, "disagree": 0, "too_close_to_tell": 1}, "mean_difference": -0.245, "mean_absolute_difference_as_percent_of_the_mean_size": 9.1, "mean_absolute_difference_in_changes_between_members_as_percent_of_their_mean_size": null}}}, {"quantity": "the mean over cells of the long-range barrier at charge +2, in eV", "methods_and_checks": ["Plane-wave PAW DFT, in periodic amorphous cells of about 72 metal atoms that a learned potential quenched and r²SCAN relaxed. r²SCAN found the structures, and the hybrids are single points there. DD-PBE0 has 1/ε∞ of exact exchange, and HISS is a double range-separated hybrid. \"HSE06, relaxed\" is no single point, but has each structure converged again in HSE06. The hybrids ran only at each cell's weightiest sites and saddles, of which there are mostly 10 to 25. The ionised vacancy's lowest site is the lowest of a search with a short anneal, net of any lasting gain that was found in the glass, and without changes that span the cell, which can lie lower. A neutral form counts only if it keeps its electrons, though one that gives them to the conduction band may lie lower. The methods share their cells, so they can agree on a difference that is only the cells' scatter, and the margin is only about one standard error of a difference. D is the diffusivity of one defect of charge +2 on a cell's network of hops, and the barrier is that of the lowest way across it. D is the vacancy's, as the net flow of O that it carries, and not a tracer's. D at the edge is for the Fermi level at the conduction edge, if the ionised vacancy freely becomes the cell's lowest neutral one, which is assumed not to move. That one's hops would raise it, and a lower neutral form would lower it. It leaves out the charge +1, and the change in vibrations between those two. We found no measured barrier or rate that is known to be this defect's, so these values are unchecked. Models of films' anneals and transistors' drift that were built on like calculations have missed their tests against measurements."], "members": [{"member": "In:Ga:Zn = 5:1:3, cooled at 10 K/ps", "note": "6 cells have it, and the standard error is about 0.08.", "r²SCAN": 1.41, "HSE06": 1.46, "DD-PBE0": 1.47, "HISS": 1.65, "HSE06, relaxed": 1.46}, {"member": "In:Ga:Zn = 5:1:6, cooled at 10 K/ps", "note": "7 cells have it, and the standard error is about 0.07.", "r²SCAN": 1.18, "HSE06": 1.27, "DD-PBE0": 1.27, "HISS": 1.38, "HSE06, relaxed": 1.27}], "agreement": {"margin": 0.11, "all methods": {"on_each_member's_sign": {"agree": 2, "disagree": 0}, "on_each_pair's_order": {"agree": 1, "disagree": 0}}, "HSE06 against r²SCAN": {"on_each_member's_sign": {"agree": 2, "disagree": 0}, "on_each_pair's_order": {"agree": 1, "disagree": 0}, "mean_difference": 0.07, "mean_absolute_difference_as_percent_of_the_mean_size": 5.4, "mean_absolute_difference_in_changes_between_members_as_percent_of_their_mean_size": 17.4}, "DD-PBE0 against r²SCAN": {"on_each_member's_sign": {"agree": 2, "disagree": 0}, "on_each_pair's_order": {"agree": 1, "disagree": 0}, "mean_difference": 0.075, "mean_absolute_difference_as_percent_of_the_mean_size": 5.8, "mean_absolute_difference_in_changes_between_members_as_percent_of_their_mean_size": 13.0}, "HISS against r²SCAN": {"on_each_member's_sign": {"agree": 2, "disagree": 0}, "on_each_pair's_order": {"agree": 1, "disagree": 0}, "mean_difference": 0.22, "mean_absolute_difference_as_percent_of_the_mean_size": 17.0, "mean_absolute_difference_in_changes_between_members_as_percent_of_their_mean_size": 17.4}, "HSE06, relaxed against r²SCAN": {"on_each_member's_sign": {"agree": 2, "disagree": 0}, "on_each_pair's_order": {"agree": 1, "disagree": 0}, "mean_difference": 0.07, "mean_absolute_difference_as_percent_of_the_mean_size": 5.4, "mean_absolute_difference_in_changes_between_members_as_percent_of_their_mean_size": 17.4}}}, {"quantity": "the mean over cells of the formation energy at charge +2 at the top of the lowest way of hops across a cell, with the Fermi level at the conduction edge, in eV", "methods_and_checks": ["Plane-wave PAW DFT, in periodic amorphous cells of about 72 metal atoms that a learned potential quenched and r²SCAN relaxed. r²SCAN found the structures, and the hybrids are single points there. DD-PBE0 has 1/ε∞ of exact exchange, and HISS is a double range-separated hybrid. \"HSE06, relaxed\" is no single point, but has each structure converged again in HSE06. The hybrids ran only at each cell's weightiest sites and saddles, of which there are mostly 10 to 25. The ionised vacancy's lowest site is the lowest of a search with a short anneal, net of any lasting gain that was found in the glass, and without changes that span the cell, which can lie lower. A neutral form counts only if it keeps its electrons, though one that gives them to the conduction band may lie lower. The methods share their cells, so they can agree on a difference that is only the cells' scatter, and the margin is only about one standard error of a difference. A formation energy has the Fermi level at the same method's conduction edge, with the atoms at rest, counts O from ½O₂ and H from ½H₂, and has Kumagai and Oba's correction for a charge's images, as the mean over the cell's converged structures at that charge. The level is the Fermi level at which the lowest forms that were found at the two charges tie, wherever they lie in the cell. It's counted from that edge, so one in the gap is negative. We found no measured barrier or rate that is known to be this defect's, so these values are unchecked. Models of films' anneals and transistors' drift that were built on like calculations have missed their tests against measurements."], "members": [{"member": "In:Ga:Zn = 5:1:3, cooled at 10 K/ps", "note": "6 cells have it, and the standard error is about 0.11.", "r²SCAN": 2.74, "HSE06": 2.84, "DD-PBE0": 3.5, "HISS": 3.93, "HSE06, relaxed": 2.91}, {"member": "In:Ga:Zn = 5:1:6, cooled at 10 K/ps", "note": "7 cells have it, and the standard error is about 0.11.", "r²SCAN": 2.75, "HSE06": 2.94, "DD-PBE0": 3.61, "HISS": 4.01, "HSE06, relaxed": 3.0}], "agreement": {"margin": 0.16, "all methods": {"on_each_member's_sign": {"agree": 2, "disagree": 0}, "on_each_pair's_order": {"agree": 0, "disagree": 0, "too_close_to_tell": 1}}, "HSE06 against r²SCAN": {"on_each_member's_sign": {"agree": 2, "disagree": 0}, "on_each_pair's_order": {"agree": 0, "disagree": 0, "too_close_to_tell": 1}, "mean_difference": 0.145, "mean_absolute_difference_as_percent_of_the_mean_size": 5.3, "mean_absolute_difference_in_changes_between_members_as_percent_of_their_mean_size": null}, "DD-PBE0 against r²SCAN": {"on_each_member's_sign": {"agree": 2, "disagree": 0}, "on_each_pair's_order": {"agree": 0, "disagree": 0, "too_close_to_tell": 1}, "mean_difference": 0.81, "mean_absolute_difference_as_percent_of_the_mean_size": 29.5, "mean_absolute_difference_in_changes_between_members_as_percent_of_their_mean_size": null}, "HISS against r²SCAN": {"on_each_member's_sign": {"agree": 2, "disagree": 0}, "on_each_pair's_order": {"agree": 0, "disagree": 0, "too_close_to_tell": 1}, "mean_difference": 1.22, "mean_absolute_difference_as_percent_of_the_mean_size": 44.6, "mean_absolute_difference_in_changes_between_members_as_percent_of_their_mean_size": null}, "HSE06, relaxed against r²SCAN": {"on_each_member's_sign": {"agree": 2, "disagree": 0}, "on_each_pair's_order": {"agree": 0, "disagree": 0, "too_close_to_tell": 1}, "mean_difference": 0.21, "mean_absolute_difference_as_percent_of_the_mean_size": 7.7, "mean_absolute_difference_in_changes_between_members_as_percent_of_their_mean_size": null}}}, {"quantity": "the mean over cells of log10 of D, in cm²/s, at 300 °C", "methods_and_checks": ["Plane-wave PAW DFT, in periodic amorphous cells of about 72 metal atoms that a learned potential quenched and r²SCAN relaxed. r²SCAN found the structures, and the hybrids are single points there. DD-PBE0 has 1/ε∞ of exact exchange, and HISS is a double range-separated hybrid. \"HSE06, relaxed\" is no single point, but has each structure converged again in HSE06. The hybrids ran only at each cell's weightiest sites and saddles, of which there are mostly 10 to 25. The ionised vacancy's lowest site is the lowest of a search with a short anneal, net of any lasting gain that was found in the glass, and without changes that span the cell, which can lie lower. A neutral form counts only if it keeps its electrons, though one that gives them to the conduction band may lie lower. The methods share their cells, so they can agree on a difference that is only the cells' scatter, and the margin is only about one standard error of a difference. D is the diffusivity of one defect of charge +2 on a cell's network of hops, and the barrier is that of the lowest way across it. D is the vacancy's, as the net flow of O that it carries, and not a tracer's. D at the edge is for the Fermi level at the conduction edge, if the ionised vacancy freely becomes the cell's lowest neutral one, which is assumed not to move. That one's hops would raise it, and a lower neutral form would lower it. It leaves out the charge +1, and the change in vibrations between those two. We found no measured barrier or rate that is known to be this defect's, so these values are unchecked. Models of films' anneals and transistors' drift that were built on like calculations have missed their tests against measurements."], "members": [{"member": "In:Ga:Zn = 5:1:3, cooled at 10 K/ps", "note": "6 cells have it, and the standard error is about 0.7.", "r²SCAN": -13.4, "HSE06": -13.6, "DD-PBE0": -13.7, "HSE06, relaxed": -13.6}, {"member": "In:Ga:Zn = 5:1:6, cooled at 10 K/ps", "note": "7 cells have it, and the standard error is about 0.8.", "r²SCAN": -12.0, "HSE06": -12.3, "DD-PBE0": -12.3, "HISS": -12.9, "HSE06, relaxed": -12.3}]}, {"quantity": "the mean over cells of log10 of D at the edge, in cm²/s, at 300 °C", "methods_and_checks": ["Plane-wave PAW DFT, in periodic amorphous cells of about 72 metal atoms that a learned potential quenched and r²SCAN relaxed. r²SCAN found the structures, and the hybrids are single points there. DD-PBE0 has 1/ε∞ of exact exchange, and HISS is a double range-separated hybrid. \"HSE06, relaxed\" is no single point, but has each structure converged again in HSE06. The hybrids ran only at each cell's weightiest sites and saddles, of which there are mostly 10 to 25. The ionised vacancy's lowest site is the lowest of a search with a short anneal, net of any lasting gain that was found in the glass, and without changes that span the cell, which can lie lower. A neutral form counts only if it keeps its electrons, though one that gives them to the conduction band may lie lower. The methods share their cells, so they can agree on a difference that is only the cells' scatter, and the margin is only about one standard error of a difference. D is the diffusivity of one defect of charge +2 on a cell's network of hops, and the barrier is that of the lowest way across it. D is the vacancy's, as the net flow of O that it carries, and not a tracer's. D at the edge is for the Fermi level at the conduction edge, if the ionised vacancy freely becomes the cell's lowest neutral one, which is assumed not to move. That one's hops would raise it, and a lower neutral form would lower it. It leaves out the charge +1, and the change in vibrations between those two. We found no measured barrier or rate that is known to be this defect's, so these values are unchecked. Models of films' anneals and transistors' drift that were built on like calculations have missed their tests against measurements."], "members": [{"member": "In:Ga:Zn = 5:1:3, cooled at 10 K/ps", "note": "6 cells have it, and the standard error is about 0.7.", "r²SCAN": -13.4, "HSE06": -13.6, "DD-PBE0": -13.7, "HISS": -14.9, "HSE06, relaxed": -13.6}, {"member": "In:Ga:Zn = 5:1:6, cooled at 10 K/ps", "note": "7 cells have it, and the standard error is about 0.7.", "r²SCAN": -12.0, "HSE06": -12.3, "DD-PBE0": -12.5, "HISS": -13.1, "HSE06, relaxed": -12.3}], "agreement": {"margin": 1.05, "all methods": {"on_each_member's_sign": {"agree": 2, "disagree": 0}, "on_each_pair's_order": {"agree": 1, "disagree": 0}}, "HSE06 against r²SCAN": {"on_each_member's_sign": {"agree": 2, "disagree": 0}, "on_each_pair's_order": {"agree": 1, "disagree": 0}, "mean_difference": -0.25, "mean_absolute_difference_as_percent_of_the_mean_size": 2.0, "mean_absolute_difference_in_changes_between_members_as_percent_of_their_mean_size": 7.1}, "DD-PBE0 against r²SCAN": {"on_each_member's_sign": {"agree": 2, "disagree": 0}, "on_each_pair's_order": {"agree": 1, "disagree": 0}, "mean_difference": -0.4, "mean_absolute_difference_as_percent_of_the_mean_size": 3.1, "mean_absolute_difference_in_changes_between_members_as_percent_of_their_mean_size": 14.3}, "HISS against r²SCAN": {"on_each_member's_sign": {"agree": 2, "disagree": 0}, "on_each_pair's_order": {"agree": 1, "disagree": 0}, "mean_difference": -1.3, "mean_absolute_difference_as_percent_of_the_mean_size": 10.2, "mean_absolute_difference_in_changes_between_members_as_percent_of_their_mean_size": 28.6}, "HSE06, relaxed against r²SCAN": {"on_each_member's_sign": {"agree": 2, "disagree": 0}, "on_each_pair's_order": {"agree": 1, "disagree": 0}, "mean_difference": -0.25, "mean_absolute_difference_as_percent_of_the_mean_size": 2.0, "mean_absolute_difference_in_changes_between_members_as_percent_of_their_mean_size": 7.1}}}]}